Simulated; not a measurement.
{"material": "amorphous SiO₂/largely crystalline HfO₂ with an oxide layer of 50% Ca and 50% La, at 3.6×10¹⁴ cations/cm²", "family": "thinner and thicker dipole layers between amorphous silica and largely crystalline hafnia", "design": {"dopant": "Ca", "codopant": "La", "share": 50, "cations": 4}, "added_cations_1e14_per_cm2": {"Ca": 1.81, "La": 1.81}, "method": "Learned potentials made this structure. NEP89 quenched the two films, and PET-MAD relaxed them, and then, with every mass set to 25 u, melted the middle of the stack at 5000 K, held it at 3200 K for 4.5 ps, cooled it to 1400 K in 9 ps and then to 100 K, and relaxed it. r²SCAN at 500 eV (PAW, Γ point, dipole correction) then relaxed it for up to 12 steps, towards 0.12 eV/Å. Atoms tagged 0 stayed where the potentials put them, and those tagged 2 moved as one body. The undoped stacks' and crystalline oxides' values were calculated beforehand in the DFT code, with the same PAW files. A threshold shift is the vacuum step of a blank, which is the same stack with a layer of HfO₂, less this stack's. The blank's layer has as many cations as this one. What HSE06 adds to the blank is taken from a blank with eight. No cell was tested for whether bonds still join the silica to the hafnia.", "check_against_measurements": "At this dose the method failed its check. With La, Al and Y, mean shifts from the blank were 0.165 V off, where predicting no shift gives 0.166, though the three came out in the measured order. From the stack with no layer, which wasn't the check's zero, they were 0.05 V off. The measured values were interpolated or scaled from other doses, and the other elements and quantities are unchecked at this one. No measured shift was compared for Ca. Measured with La alone, in other stacks: −55 mV for each 10¹⁴/cm² (Suarez-Segovia et al., IEEE Electron Device Letters), and −0.35 V from a cap of unknown dose (Sato et al., VLSI Symposium 2008).", "limits": "There is no silicon channel, gate metal or fixed charge, and the layer was put at the interface by hand. The potentials have no explicit long-range electrostatics. PET-MAD's energies favour large dipoles more than r²SCAN's do, so it probably exaggerates differences between layers. The slab's free faces can set its gap. The melt's height is fixed by an assumed volume for each oxide, which the added thickness mostly repeats.", "note": "This is one small glass. Its step scatters from glass to glass by 0.6 to 1.2 V, depending on the layer, so only the mean of many is a prediction. A state's shares are as the DFT code divides it among the atoms, and another division would give other shares.", "zero_of_the_shifts": "The blank only adds HfO₂ to HfO₂, which should shift nothing, yet its vacuum step lies 0.21 ± 0.05 V from that of the stack with no layer, for an unknown cause. So the zero of these shifts is unsure by about that much, and those from the blank were mostly more negative than the measured ones.", "threshold_shift_of_all_cells_V": {"mean": -0.35, "standard_error": 0.078, "cells": 127, "mean_from_the_stack_with_no_layer": -0.136}, "r2SCAN": {"vacuum_step_hafnia_less_silica_eV": -0.33, "slab_gap_eV": 3.991, "highest_filled_state_shares": {"O": 0.95, "Si": 0.0, "Hf": 0.05, "La": 0.0, "Ca": 0.0}, "lowest_empty_state_shares": {"O": 0.24, "Si": 0.02, "Hf": 0.27, "La": 0.47, "Ca": 0.0}, "threshold_shift_V": -0.92, "largest_force_left_eV_per_angstrom": 0.095, "dopants": {"Ca": {"effective_coordination_number": 4.3, "oxygen_bond_angstrom": 2.404, "share_of_its_oxygens_on_Si": 0.22, "share_of_its_oxygens_on_Hf": 0.78}, "La": {"effective_coordination_number": 5.72, "oxygen_bond_angstrom": 2.46, "share_of_its_oxygens_on_Si": 0.77, "share_of_its_oxygens_on_Hf": 0.69}}, "Si_O_Si_bridges": 41, "oxygens_on_one_Si": 14, "O_O_bonds": 0}, "structure_from_the_learned_potentials": {"cell_angstrom": [10.5, 10.5, 28.0], "elements": "O O Si O O O O O O Si Si Si Si O O Si O Si O O O Si Si O O Si O O Si O O O O Si O Si Si O O Si O O O O O O O O Si O O O Si O O O O Si Si Si Si O Si Si O O O O O Si O O Hf O O Hf O Hf Hf O O O Hf Hf O O Hf O Hf O Hf O O O Hf O Hf O O O O O Hf O O O O O O O O O O O O O O O O Hf O O Hf Hf O O O Hf O O Hf Hf O O O Hf O O Hf Hf O Hf Hf Hf La O La O O Ca O Ca O", "tags": "110010010100100011101110111010101001111001101001011001010110000100111010212121212121211122222212111112212222111211112111111211222211222212212122111111111", "positions_angstrom": [[3.213, 1.988, 12.564], [4.251, 8.459, 10.095], [0.344, 5.976, 6.383], [9.718, 9.804, 5.572], [4.406, 3.001, 10.664], [4.152, 6.838, 8.07], [7.251, 0.693, 5.456], [9.894, 2.313, 10.436], [0.529, 8.757, 7.691], [6.794, 10.088, 11.573], [0.458, 9.596, 9.063], [3.5, 6.407, 6.643], [0.111, 6.012, 12.433], [6.832, 5.11, 6.933], [0.654, 3.058, 8.115], [5.507, 4.121, 6.802], [6.822, 10.251, 9.96], [9.589, 8.777, 11.498], [7.967, 5.75, 9.321], [6.113, 8.684, 8.076], [1.951, 2.345, 10.253], [5.427, 3.88, 9.856], [7.094, 5.304, 10.623], [4.323, 5.068, 6.186], [10.111, 10.075, 14.754], [1.932, 2.009, 13.561], [0.531, 7.728, 15.244], [5.189, 3.599, 8.31], [0.625, 2.09, 9.386], [5.562, 2.706, 5.93], [9.663, 7.161, 11.779], [8.28, 10.356, 7.66], [8.504, 2.947, 12.673], [6.818, 10.139, 8.343], [4.544, 0.043, 5.54], [3.321, 1.894, 10.939], [3.719, 8.368, 16.569], [5.742, 9.212, 12.431], [9.673, 9.114, 9.912], [5.759, 1.071, 6.093], [3.595, 9.379, 7.69], [2.996, 9.202, 12.444], [5.447, 5.48, 10.291], [9.48, 6.137, 7.313], [10.319, 8.8, 17.984], [8.721, 3.647, 7.664], [3.735, 7.748, 5.681], [1.755, 9.226, 9.986], [0.486, 8.895, 6.056], [10.35, 4.618, 11.577], [7.293, 5.852, 12.1], [1.92, 6.02, 6.861], [4.563, 8.34, 8.494], [3.076, 8.15, 15.005], [1.916, 9.595, 5.612], [6.057, 3.351, 13.72], [0.292, 7.362, 5.487], [3.121, 9.393, 10.842], [7.069, 2.207, 13.14], [8.717, 0.44, 6.188], [3.476, 9.358, 6.062], [0.119, 4.393, 5.905], [10.071, 3.192, 6.899], [9.945, 3.064, 11.868], [9.642, 1.796, 6.186], [0.574, 0.648, 8.687], [2.301, 3.131, 14.668], [3.722, 0.405, 10.556], [6.958, 3.648, 10.421], [8.234, 5.179, 7.8], [8.234, 9.487, 12.015], [5.866, 0.78, 7.689], [6.706, 5.94, 21.017], [1.128, 5.624, 16.521], [4.957, 7.054, 20.726], [9.16, 1.092, 15.364], [6.704, 4.567, 22.489], [4.991, 0.929, 17.801], [1.458, 3.276, 22.117], [3.264, 0.644, 18.793], [3.207, 4.567, 22.488], [6.635, 0.232, 18.816], [8.457, 8.527, 22.113], [10.017, 7.074, 16.988], [1.459, 9.782, 20.53], [0.312, 9.426, 12.276], [6.671, 6.732, 16.83], [6.514, 5.756, 18.722], [3.205, 5.94, 21.015], [3.206, 9.817, 22.489], [10.207, 0.694, 21.013], [10.206, 4.57, 22.49], [3.207, 2.126, 22.544], [6.707, 7.376, 22.542], [1.426, 10.053, 18.378], [1.458, 4.531, 20.533], [1.874, 6.187, 14.708], [8.548, 5.77, 16.499], [2.1, 0.551, 14.248], [5.696, 2.73, 18.313], [10.137, 2.78, 15.507], [8.455, 4.532, 20.534], [8.457, 3.276, 22.117], [4.629, 9.739, 16.435], [10.207, 2.128, 22.541], [3.206, 7.376, 22.54], [4.957, 1.805, 20.727], [10.207, 7.379, 22.541], [5.747, 4.684, 16.393], [1.594, 6.631, 12.709], [6.624, 6.787, 14.79], [8.455, 9.781, 20.529], [7.445, 1.256, 14.389], [7.966, 8.211, 17.336], [3.145, 3.77, 17.099], [1.298, 0.759, 16.814], [8.456, 7.056, 20.726], [10.378, 6.08, 18.784], [3.7, 5.403, 14.382], [4.946, 4.549, 18.363], [4.708, 7.177, 16.965], [4.687, 1.744, 15.816], [1.366, 2.637, 16.515], [6.706, 0.691, 21.016], [0.459, 3.301, 18.151], [3.29, 5.661, 18.949], [10.206, 9.82, 22.483], [1.458, 8.526, 22.113], [4.956, 9.778, 20.532], [1.458, 1.808, 20.726], [8.512, 9.894, 18.402], [1.504, 4.975, 18.424], [4.958, 4.529, 20.531], [6.707, 2.126, 22.543], [6.707, 9.817, 22.488], [4.957, 8.524, 22.115], [0.538, 2.297, 12.807], [8.456, 1.807, 20.725], [3.206, 0.691, 21.017], [1.206, 9.216, 13.98], [1.456, 7.056, 20.724], [4.461, 3.715, 15.259], [10.206, 5.942, 21.017], [4.958, 3.275, 22.115], [4.547, 10.459, 14.116], [10.15, 0.572, 19.0], [8.007, 5.057, 14.334], [2.494, 8.54, 17.592], [8.431, 0.958, 17.138], [8.65, 3.051, 18.572], [6.464, 1.15, 12.072], [5.316, 6.923, 12.932], [10.321, 5.498, 13.96]]}, "structure_after_r2SCAN": {"cell_angstrom": [10.5, 10.5, 28.0], "elements": "O O Si O O O O O O Si Si Si Si O O Si O Si O O O Si Si O O Si O O Si O O O O Si O Si Si O O Si O O O O O O O O Si O O O Si O O O O Si Si Si Si O Si Si O O O O O Si O O Hf O O Hf O Hf Hf O O O Hf Hf O O Hf O Hf O Hf O O O Hf O Hf O O O O O Hf O O O O O O O O O O O O O O O O Hf O O Hf Hf O O O Hf O O Hf Hf O O O Hf O O Hf Hf O Hf Hf Hf La O La O O Ca O Ca O", "tags": "110010010100100011101110111010101001111001101001011001010110000100111010212121212121211122222212111112212222111211112111111211222211222212212122111111111", "positions_angstrom": [[3.277, 1.991, 12.489], [4.256, 8.482, 10.091], [0.344, 5.976, 6.383], [9.718, 9.804, 5.572], [4.408, 3.084, 10.647], [4.152, 6.838, 8.07], [7.251, 0.693, 5.456], [9.906, 2.333, 10.416], [0.529, 8.757, 7.691], [6.842, 10.176, 11.565], [0.458, 9.596, 9.063], [3.5, 6.407, 6.643], [0.26, 6.048, 12.336], [6.832, 5.11, 6.933], [0.654, 3.058, 8.115], [5.507, 4.121, 6.802], [6.847, 10.275, 9.95], [9.622, 8.824, 11.514], [7.976, 5.804, 9.291], [6.113, 8.684, 8.076], [1.969, 2.369, 10.22], [5.436, 3.948, 9.841], [7.07, 5.409, 10.583], [4.323, 5.068, 6.186], [10.201, 10.189, 14.781], [2.018, 2.168, 13.491], [0.709, 7.826, 15.099], [5.189, 3.599, 8.31], [0.637, 2.088, 9.379], [5.562, 2.706, 5.93], [9.757, 7.216, 11.804], [8.28, 10.356, 7.66], [8.586, 3.08, 12.629], [6.818, 10.139, 8.343], [4.544, 0.043, 5.54], [3.36, 1.931, 10.868], [3.904, 8.487, 16.479], [5.75, 9.362, 12.42], [9.679, 9.123, 9.916], [5.759, 1.071, 6.093], [3.595, 9.379, 7.69], [2.994, 9.358, 12.404], [5.442, 5.556, 10.201], [9.48, 6.137, 7.313], [10.508, 8.954, 17.894], [8.721, 3.647, 7.664], [3.735, 7.748, 5.681], [1.765, 9.243, 9.974], [0.486, 8.895, 6.056], [10.416, 4.692, 11.454], [7.274, 6.017, 12.029], [1.92, 6.02, 6.861], [4.563, 8.34, 8.494], [3.287, 8.303, 14.91], [1.916, 9.595, 5.612], [6.15, 3.492, 13.639], [0.292, 7.362, 5.487], [3.142, 9.464, 10.799], [7.149, 2.339, 13.077], [8.717, 0.44, 6.188], [3.476, 9.358, 6.062], [0.119, 4.393, 5.905], [10.071, 3.192, 6.899], [10.01, 3.156, 11.804], [9.642, 1.796, 6.186], [0.574, 0.648, 8.687], [2.431, 3.346, 14.522], [3.759, 0.455, 10.431], [6.961, 3.742, 10.428], [8.234, 5.179, 7.8], [8.249, 9.509, 12.017], [5.866, 0.78, 7.689], [6.931, 6.07, 20.934], [1.326, 5.778, 16.422], [5.182, 7.184, 20.643], [9.262, 1.251, 15.268], [6.93, 4.697, 22.406], [5.176, 1.049, 17.735], [1.684, 3.407, 22.034], [3.474, 0.754, 18.733], [3.433, 4.698, 22.405], [6.852, 0.404, 18.746], [8.682, 8.657, 22.03], [10.24, 7.21, 16.904], [1.685, 9.912, 20.448], [0.321, 9.537, 12.274], [6.88, 6.91, 16.77], [6.728, 5.922, 18.639], [3.431, 6.07, 20.932], [3.431, 9.947, 22.406], [10.432, 0.824, 20.93], [10.432, 4.7, 22.407], [3.432, 2.257, 22.461], [6.932, 7.507, 22.459], [1.634, 10.174, 18.31], [1.683, 4.661, 20.45], [2.02, 6.268, 14.572], [8.745, 5.982, 16.36], [2.134, 0.746, 14.248], [5.778, 2.87, 18.19], [10.332, 2.87, 15.466], [8.68, 4.662, 20.452], [8.682, 3.406, 22.034], [4.816, 9.866, 16.377], [10.432, 2.259, 22.458], [3.431, 7.506, 22.457], [5.182, 1.935, 20.644], [10.432, 7.51, 22.458], [5.964, 4.84, 16.294], [1.774, 6.585, 12.534], [6.775, 6.991, 14.728], [8.68, 9.911, 20.446], [7.522, 1.395, 14.332], [8.132, 8.4, 17.262], [3.329, 3.964, 16.973], [1.58, 0.89, 16.773], [8.681, 7.186, 20.643], [10.611, 6.229, 18.686], [3.895, 5.577, 14.308], [5.162, 4.724, 18.283], [4.897, 7.311, 16.906], [4.769, 1.888, 15.736], [1.596, 2.751, 16.413], [6.932, 0.821, 20.934], [0.749, 3.419, 18.064], [3.509, 5.81, 18.866], [10.431, 9.95, 22.4], [1.683, 8.657, 22.03], [5.182, 9.908, 20.449], [1.683, 1.938, 20.643], [8.71, 10.031, 18.329], [1.739, 5.123, 18.319], [5.183, 4.659, 20.448], [6.933, 2.257, 22.46], [6.932, 9.948, 22.405], [5.182, 8.654, 22.033], [0.613, 2.419, 12.745], [8.682, 1.938, 20.643], [3.432, 0.821, 20.934], [1.291, 9.393, 13.943], [1.682, 7.187, 20.642], [4.63, 3.886, 15.208], [10.431, 6.072, 20.934], [5.183, 3.406, 22.032], [4.608, 10.616, 14.1], [10.35, 0.755, 18.903], [8.114, 5.274, 14.222], [2.659, 8.656, 17.481], [8.611, 1.1, 17.056], [9.054, 3.0, 18.512], [6.574, 1.264, 12.01], [5.317, 7.098, 12.992], [10.493, 5.542, 13.867]]}, "run_times": ["melt and quench of 2 cells with the learned potential PET-MAD, 64 runs (153 atoms): 2,078 to 5,791 s each on 4 vCPUs (AMD EPYC, Intel Xeon).", "r²SCAN relaxation, 127 runs (153 atoms): 92 to 796 s each on 16 vCPUs (AMD EPYC, Intel Xeon).", "HSE06 single point, 4 runs (153 atoms): 467 to 1,190 s each on 16 vCPUs (AMD EPYC, Intel Xeon)."]}